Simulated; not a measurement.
{"formula": "CsLiAs", "space_group": "C2/m", "property": "spin–orbit splittings at the band edges", "method": {"name": "r²SCAN with spin–orbit coupling", "program": "dft", "known_error": "In our tests on 11 semiconductors with no atom heavier than tellurium, r²SCAN's split-off energies were typically 5% under the measured ones (in Carrier and Wei, arXiv:cond-mat/0403409), while its gaps are usually too narrow, and its spin splittings have had only one test against measurement (Sakano et al., arXiv:1205.3005)."}, "notes": ["The bands, and so the gap, were made self-consistent with spin–orbit coupling, with no atom moved.", "The crystal has an inversion, which with time reversal keeps every level twofold, so no band's spins are split.", "Coordinates of k are in the reciprocal axes of the conventional cell."], "caution": "The crystal's structure or ground state is in some doubt; see the notes after the results.", "structure": {"cell": {"a": 6.01, "b": 7.533, "c": 7.729, "beta": 98.67}, "sites": [["Cs", "4i", 0.2242, 0, 0.3469], ["Li", "4g", 0, 0.2067, 0], ["As", "4i", 0.324, 0, 0.8808]], "relaxed_in": "r²SCAN+rVV10", "starting_structure": "a calculated one from the Alexandria database"}, "values": {"r²SCAN_gap_without_the_coupling_eV": 0.99, "r²SCAN_gap_with_the_coupling_eV": 0.98, "valence_top_at": "near k = (0.52, 0.06, 0.12)", "conduction_bottom_at": "near k = (0.19, 0, 0.21)", "valence_spin_splitting_meV": 0, "valence_spin_splitting_coefficient_α_eV_Å": 0, "conduction_spin_splitting_meV": 0, "conduction_spin_splitting_coefficient_α_eV_Å": 0}, "ground_state": {"method": "r²SCAN+rVV10", "program": "dft", "energy_above_hull_meV_per_atom": 59, "magnetic_order": "none"}, "notes_on_the_results": {"notes": ["Without the coupling, neither edge is a threefold level that lies clear of the other bands, so no split-off energy is given.", "The remaining notes are on the crystal's structure and ground state.", "At its size, the gap in r²SCAN+rVV10 is typically 20 to 40% too narrow, by our tests, and can be under half the real one."]}, "run_times": {"this_property": ["r²SCAN single point, 2 runs (6 atoms): 7 s (63 k-points) and 14 s (240 k-points) on 4 vCPUs (Intel Xeon).", "r²SCAN single point with band energies, 4 runs (6 atoms, 63 k-points): from 7 s (bands at 37 k-points) to 18 s (bands at 137 k-points) on 4 vCPUs (Intel Xeon), summing to 44 s.", "r²SCAN+SOC single point with band energies (6 atoms, 63 k-points, with a search for the band edges over many further k-points): 10 s on 16 vCPUs (Intel Xeon).", "Together these used 7.0 vCPU-minutes."]}}